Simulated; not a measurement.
{"formula": "SrCu2O4", "space_group": "I4_1/a", "property": "surface energy and band edges", "of": {"face": "(1 1 0)", "termination": "half a plane of Cu, with O at 0.56 Å beneath it as cut"}, "method": {"name": "r²SCAN on a slab", "program": "dft", "known_error": "In our r²SCAN tests on ten faces, ionisation energies were 0.8 eV too low on average and up to 1.7 (MgO and ZnO), and seven faces' affinities 0.4 eV off on average and up to 1.2; the surface energy is untested."}, "notes": ["The band edges are the crystal's own, and leave out the face's states in the gap.", "The cut leaves half of one plane on each side, and a face that ends in a whole plane can have very different values.", "The slab is bare and stoichiometric. A learned potential (PET-OMat) chose its cut and starting positions, from which r²SCAN relaxed it, with its middle held. A reconstruction may have been missed.", "The remaining notes are on the crystal's structure and ground state.", "In our tests on oxides and fluorides of Cu or Ag that is beyond divalent, the gap in r²SCAN was typically 45 to 65% narrower than HSE06's, which may itself be too wide."], "caution": "Some of these results are doubtful; see the notes after them.", "structure": {"origin_choice": 2, "cell": {"a": 5.954, "c": 9.464}, "sites": [["Sr", "4a", 0, 0.25, 0.125], ["Cu", "8d", 0, 0, 0.5], ["O", "16f", 0.1426, 0.0103, 0.3283]], "relaxed_in": "r²SCAN", "starting_structure": "a calculated one, made by putting other elements into a structure from the Materials Project or the Crystallography Open Database and relaxing it with the learned potential PET-OMat", "slab": {"atoms": 140, "thickness_A": 21.1, "surface_cell": {"a": 6.33, "b": 12.67, "gamma": 83.3}}}, "values": {"surface_energy_J_per_m2": 1.26, "ionisation_energy_eV": 5.63, "electron_affinity_eV": 4.6, "ionisation_energy_hse06_eV": null, "electron_affinity_hse06_eV": null, "gap_at_face_eV": 0.33, "filled_surface_states_above_valence_top_eV": 0.69, "tensile_surface_stress_averaged_over_directions_N_per_m": 0.8, "outer_atoms_move_out_from_slab_middle_A": {"Cu": {"least": -0.17, "greatest": -0.06}}}, "ground_state": {"method": "r²SCAN", "program": "dft", "energy_above_hull_meV_per_atom": 0, "magnetic_order": "none"}, "notes_on_the_results": {"notes": ["Relaxing forms new O–O bonds of 1.30 Å.", "It moves O atoms by up to 1.6 Å, so the values are of a face that has rearranged, and may no longer end as it was cut.", "The crystal has no moments, but the slab lies lower with spin, which was started as parallel moments on the O atoms that had paired up. No other start was tried. It ends with some spins opposed to the others, and a net moment of 0.0 μB. Within atomic spheres, the moments' sizes are 0.30 to 0.32 μB on 4 paired O, 0.46 μB on 2 Cu and 0.16 μB on 2 other O.", "HSE06 wasn't run on this slab, and so gives no band edges, but it gives the crystal a gap of 2.31 eV.", "The cut breaks 10.0 Cu–O (1.83 Å) and 10.0 Sr–O (2.54 to 2.60 Å) bonds per nm², for the two new faces together.", "Another cut of this face gives 1.38 J/m². That slab was run only without spin, so its energy may be too high."]}, "run_times": {"this_property": ["The learned potential PET-OMat, first guess at the structure, which DFT may not use (14 atoms): 8 s on 4 vCPUs (Intel Xeon).", "The learned potential PET-OMat, screening and relaxations of candidate slabs, 3 runs (at most 128 atoms): from 2.2 min (1 face) to 7.5 min (12 faces) on 16 vCPUs (Intel Xeon), summing to 12 min.", "r²SCAN relaxation in a fixed cell, 10 runs (cell with vacuum): from 50 s (84 atoms, 6 k-points, 4 steps) to 14 min (84 atoms, 18 k-points, spin-polarised, 7 steps) on 16 vCPUs, summing to 44 min.", "r²SCAN single point, 28 runs: from 11 s (28 atoms, 40 k-points) to 13 min (140 atoms, 45 k-points, spin-polarised, cell with vacuum) on 16 vCPUs, summing to 72 min.", "r²SCAN single point, 5 runs: from 12 s (14 atoms, 96 k-points) to 13 min (84 atoms, 6 k-points, spin-polarised, cell with vacuum) on 4 vCPUs, summing to 15 min.", "r²SCAN single point with band energies, 4 runs (cell with vacuum): from 2.5 min (112 atoms, 15 k-points, bands at 17 k-points) to 37 min (140 atoms, 45 k-points, bands at 17 k-points, spin-polarised) on 16 vCPUs, summing to 55 min.", "r²SCAN single point with band energies, 2 runs (14 atoms, bands at 1 k-point): 6 s (4×4×4 k-mesh) and 10 s (5×5×5 k-mesh) on 4 vCPUs (AMD EPYC).", "HSE06 single point with band energies (14 atoms, 5×5×5 k-mesh, bands at 1 k-point): 35 s on 16 vCPUs (AMD EPYC).", "HSE06 single point, 3 runs (84 atoms, cell with vacuum): from 45 min (6 k-points) to 48 min (4 k-points) on 32 vCPUs (AMD EPYC), summing to 2.3 h.", "Together these used 124 vCPU-hours.", "These runs were for 7 cuts of its faces together."]}}